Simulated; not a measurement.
{"formula": "CuMgO2", "space_group": "I4_1/amd", "property": "effective masses", "method": {"name": "r²SCAN without spin–orbit coupling or phonons, as the bare bands' conductivity masses, averaged over each edge's carriers at 300 K", "program": "The DFT code and BoltzTraP2 26.3.1", "known_error": "We have no test on magnets or on bands as narrow as its holes', whose masses depend strongly on the functional, and whose real carriers often hop as small polarons."}, "notes": ["A carrier's mass is the harmonic mean over directions.", "The distance to the next band is the least at one k-point, among the states within 0.1 eV of the edge.", "The masses are averaged over magnetic domains.", "The moments are held in their order, which a real crystal may have lost at 300 K. Another order, even of nearly the same energy, can halve or double a heavy mass.", "The remaining notes are on the crystal's structure and ground state.", "r²SCAN can choose the wrong magnetic order, or give one to a crystal that really has none."], "caution": "Some of these results are doubtful; see the notes after them.", "values": {"electron_mass_mₑ": 1.6, "electron_masses_by_direction_mₑ": {"in the ab plane": 1.1, "along c": 29}, "electron_density_of_states_mass_mₑ": 4.1, "effective_density_of_conduction_states_at_300_K_per_cm3": 2.1e+20, "distance_to_the_next_conduction_band_of_its_spin_eV": 0.0, "hole_mass_mₑ": 4.2, "hole_masses_by_direction_mₑ": {"in the ab plane": 4.6, "along c": 3.5}, "hole_density_of_states_mass_mₑ": 7.6, "effective_density_of_valence_states_at_300_K_per_cm3": 5.3e+20, "distance_to_the_next_valence_band_of_its_spin_eV": 0.03}, "structure": {"origin_choice": 2, "cell": {"a": 4.013, "c": 9.468}, "sites": [["Cu", "4a", 0, 0.75, 0.125], ["Mg", "4b", 0, 0.25, 0.375], ["O", "8e", 0, 0.25, 0.1423]], "relaxed_in": "r²SCAN", "starting_structure": "a calculated one from the Alexandria database"}, "ground_state": {"method": "r²SCAN", "program": "dft", "energy_above_hull_meV_per_atom": 67, "magnetic_order": "antiferromagnetic"}, "notes_on_the_results": {"notes": ["The gap of these bands, 0.69 eV, is well under HSE06's, 3.05, but HSE06 can overstate the gaps of such compounds, so either may be the nearer.", "The magnetic cell is twice as large as the crystal's primitive cell. That folds the bands, so the next band can be the same one, brought from another wavevector.", "The remaining notes are on the crystal's structure and ground state.", "Another structure of this formula, one from the Materials Project in space group Cmme, lies 29 meV per atom below the crystal.", "Without a U, the gap in r²SCAN of a compound with moments on an open d shell can be several times too narrow."]}, "run_times": {"this_property": ["r²SCAN single point with band energies, 6 runs (16 atoms, 240 k-points, spin-polarised): from 13 s (bands at 2 k-points) to 30 s (bands at 320 k-points) on 16 vCPUs (AMD EPYC), summing to 2.5 min.", "BoltzTraP2, band interpolation and Boltzmann transport (16 atoms, 12 bands, 580 irreducible k-points): 10 s on 4 vCPUs (AMD EPYC).", "Together these used 40 vCPU-minutes."]}}